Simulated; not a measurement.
{"formula": "SrNiPdSb2", "space_group": "P4/nmm", "property": "electric field gradients and quadrupole couplings", "method": {"name": "r²SCAN", "program": "our DFT code", "known_error": "In our tests on 74 crystals, 83 quadrupole couplings of various elements lay typically 10% from the measured ones, and within 25% four times in five, though small ones can be far off."}, "notes": ["The gradients are for atoms at rest. Vzz is the tensor's principal value of largest size. A coupling is the size of eQVzz/h, for the isotope's tabulated quadrupole moment Q (Stone, IAEA, INDC(NDS)-0833, 2021). A site's number counts its element's sites in the structure's order.", "Spin–orbit coupling is left out, which can move the gradients at and beside Sb. In our tests it moved some heavy elements' by next to nothing, and Bi's in Bi₂Se₃ by over half.", "The gradient at Pd is what is left of large parts that cancel. In our repeats of gradients over 0.3 × 10²¹ V/m² that passed our other checks, our DFT code's and VASP's sizes differed by over a quarter at 3 of 36 sites of Pd and 12 of 55 of Pt.", "The gradient at Ni is less sure than the known error says. In our repeats of gradients over 0.3 × 10²¹ V/m² that passed our other checks, our DFT code's and VASP's sizes differed by over a quarter at 17 of 48 sites of Ni and 12 of 44 of Ir, against 4% of all others."], "caution": "Some of these results are doubtful; see the notes after them.", "values": {"sites": {"Sr": {"Vzz_1e21_V_per_m2": 1.61, "asymmetry": 0.0, "isotope": "87Sr", "quadrupole_coupling_size_MHz": 11.9, "highest_NQR_line_MHz": 1.98}, "Ni": {"Vzz_1e21_V_per_m2": -0.97, "asymmetry": 0.0, "isotope": "61Ni", "quadrupole_coupling_size_MHz": 3.78, "highest_NQR_line_MHz": 1.89}, "Pd": {"Vzz_1e21_V_per_m2": -2.75, "asymmetry": 0.0, "isotope": "105Pd", "quadrupole_coupling_size_MHz": 43.9, "highest_NQR_line_MHz": 13.2}, "Sb1": {"Vzz_1e21_V_per_m2": -21.8, "asymmetry": 0.0, "Vzz_axis": "along c", "isotope": "121Sb", "quadrupole_coupling_size_MHz": 286, "highest_NQR_line_MHz": 85.7}, "Sb2": {"Vzz_1e21_V_per_m2": 3.55, "asymmetry": 0.0, "Vzz_axis": "along c (towards a neighbouring Pd)", "isotope": "121Sb", "quadrupole_coupling_size_MHz": 46.6, "highest_NQR_line_MHz": 14.0}}}, "structure": {"origin_choice": 2, "cell": {"a": 4.549, "c": 10.745}, "sites": [["Sr", "2c", 0.25, 0.25, 0.2358], ["Ni", "2a", 0.75, 0.25, 0], ["Pd", "2c", 0.25, 0.25, 0.6387], ["Sb", "2b", 0.75, 0.25, 0.5], ["Sb", "2c", 0.25, 0.25, 0.8882]], "relaxed_in": "r²SCAN", "starting_structure": "a calculated one from the Open Quantum Materials Database"}, "ground_state": {"method": "r²SCAN", "program": "our DFT code", "energy_above_hull_meV_per_atom": 31, "magnetic_order": "none"}, "notes_on_the_results": {"notes": ["By Löwdin's projections, Sb1's p orbital along the axis of Vzz holds 1.30 electrons, and the two across it 1.03 each on average; Sb2's p orbital along the axis of Vzz holds 1.22 electrons, and the two across it 1.26 each on average. These counts move charge from anions to cations, so they compare only between sites with like neighbours, and to about 0.03 electron. In our tests such counts followed large changes of a gradient, but not always those of about 10%.", "At Sr, Ni and Pd, a coarser mesh of k-points may change the gradient by up to a quarter, or by 0.04 × 10²¹ V/m² where it is small."]}, "run_times": {"this_property": ["Our DFT code, r²SCAN single point with electric field gradients (10 atoms, 1,800 k-points): 25 s on 16 vCPUs (AMD EPYC).", "Our DFT code, r²SCAN single point with electric field gradients (10 atoms, 784 k-points): 38 s on 4 vCPUs (AMD EPYC).", "Our DFT code, r²SCAN single point (10 atoms, 384 k-points): 29 s on 4 vCPUs (AMD EPYC).", "Together these used 11 vCPU-minutes."]}}